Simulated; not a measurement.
{"formula": "Ba4AuSe3", "space_group": "Pmmm", "property": "orbital make-up of the electronic states", "method": {"name": "r²SCAN+rVV10, with Löwdin's projections of the states", "program": "our DFT code", "known_error": "In our tests on 61 crystals, our DFT code and VASP agreed within 0.05 eV on a centre and 1 point on a share nine times in ten, but another choice of orbitals often changes a share by 10 to 60% of itself, and typically moves a centre by 0.1 eV, or by 0.3 for an early metal's d and 0.7 for a metal's p."}, "notes": ["Our DFT code projects the states on free atoms' orbitals, made orthogonal by Löwdin's method, and our own script averages over energy, so counts and shares are approximate.", "A shell's centre is the mean energy of the middle 80% of its filled states, over all its element's atoms, and its marks are the means around their 10% and 90% points. Its count includes its share of the bonds, so a formally empty shell has one too.", "Energies are from the Fermi level, and states are counted down to −12 eV, or −17 for Ba 5p and Se 4p. A shell may have gaps between its marks, so its centre is a mean and needn't be a level. Weight in a distant band can pull a mark far out, and the centre too.", "Densities of states are of both spins, and are converged to about 5%, except beside narrow peaks and in dips. Those at the Fermi level are averaged over about 0.1 eV, so beside a steep edge they take in its tail.", "The rest of the states lies in shells that aren't named, such as most elements' outer s, or in no orbital, as between the atoms. Most metals' empty p shells aren't projected on, so their neighbours' counts and shares take in part of that weight.", "The empty d shell of Ba is projected on for the shares, and not for the counts.", "The d shell of Ba is wide enough to take in part of the neighbours' states, so its weight at the Fermi level can be too high.", "These states are calculated without spin–orbit coupling, which would split Au 5d, Ba 5p and Se 4p."], "caution": "The crystal's structure or ground state is in some doubt; see the notes after the results.", "structure": {"cell": {"a": 4.636, "b": 6.592, "c": 9.468}, "sites": [["Ba", "1a", 0, 0, 0], ["Ba", "1c", 0, 0, 0.5], ["Ba", "2t", 0.5, 0.5, 0.2556], ["Au", "1e", 0, 0.5, 0], ["Se", "1g", 0, 0.5, 0.5], ["Se", "2s", 0.5, 0, 0.2515]], "relaxed_in": "r²SCAN+rVV10", "starting_structure": "a calculated one from the Open Quantum Materials Database"}, "values": {"filled_shells": {"Ba 5p": {"electrons_per_atom": 6.0, "centre_eV": -14.42, "lower_mark_eV": -14.9, "upper_mark_eV": -13.7}, "Au 5d": {"electrons_per_atom": 9.9, "centre_eV": -5.02, "lower_mark_eV": -5.1, "upper_mark_eV": -4.9}, "Se 4p": {"electrons_per_atom": 5.4, "centre_eV": -3.32, "lower_mark_eV": -4.0, "upper_mark_eV": -2.9}}, "states_at_the_fermi_level_per_eV_per_atom": 0.52, "mean_states_per_eV_per_atom_in_ranges_from_the_fermi_level": {"−1.5 to 0 eV": 0.084, "−0.3 to 0 eV": 0.34, "0 to 0.3 eV": 0.87, "0 to 1.5 eV": 0.59}, "shares_at_the_fermi_level_percent": {"Ba 5d": 70, "Se 4p": 4, "Au 5d": 1, "the rest": 25}, "states_at_the_fermi_level_per_eV_per_atom_of_its_element": {"Ba 5d": 0.72, "Au 5d": 0.027, "Se 4p": 0.056}}, "ground_state": {"method": "r²SCAN+rVV10", "program": "our DFT code", "energy_above_hull_meV_per_atom": 83, "magnetic_order": "ferromagnetic", "kind_of_order_is_decided_in_this_method": false}, "notes_on_the_results": {"notes": ["Within 1.5 eV of the Fermi level the density of states, per eV and atom and averaged over about 0.1 eV, is highest (1.01) at +0.25 eV. It stays above half of that from −0.03 to +0.68 eV. Unaveraged, it is under 0.002, as in a gap or a very light band, from about −2.53 to −0.63 eV.", "The remaining notes are on the crystal's structure and ground state.", "The magnetic order is undecided, since no order with opposed spins was tried. DFT often gives a metal weak moments that the real one lacks, so this one's may not be real."]}, "run_times": {"this_property": ["Our DFT code, r²SCAN+rVV10 single point with density of states, 6 runs (8 atoms, 980-point k-mesh for the density of states, spin-polarised): from 75 s (192 k-points) to 2.6 min (576 k-points) on 16 vCPUs (AMD EPYC), summing to 10 min.", "Of these, the runs added for the analysis of the shells (methods run: r²SCAN+rVV10) used 83 vCPU-minutes.", "Of these, the runs added for the analysis of the Fermi level (methods run: r²SCAN+rVV10) used 77 vCPU-minutes.", "A calculation may also rest on runs that weren't added for it."]}}